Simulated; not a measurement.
{"formula": "Zr4NS5", "space_group": "C2/m", "property": "electric field gradients and quadrupole couplings", "method": {"name": "r²SCAN", "program": "dft", "known_error": "In our tests on 74 crystals, 83 quadrupole couplings of various elements lay typically 10% from the measured ones, and within 25% four times in five, though small ones can be far off."}, "notes": ["The gradients are for atoms at rest. Vzz is the tensor's principal value of largest size. A coupling is the size of eQVzz/h, for the isotope's tabulated quadrupole moment Q (Stone, IAEA, INDC(NDS)-0833, 2021). A site's number counts its element's sites in the structure's order."], "caution": "Some of these results are doubtful; see the notes after them.", "values": {"sites": {"Zr1": {"Vzz_1e21_V_per_m2": 6.31, "asymmetry": 0.2, "isotope": "91Zr", "quadrupole_coupling_size_MHz": 26.9, "highest_NQR_line_MHz": 8.0}, "Zr2": {"Vzz_1e21_V_per_m2": -5.93, "asymmetry": 0.12, "isotope": "91Zr", "quadrupole_coupling_size_MHz": 25.2, "highest_NQR_line_MHz": 7.55}, "N": {"Vzz_1e21_V_per_m2": -0.96, "asymmetry": 0.36, "Vzz_axis": "towards a neighbouring Zr", "isotope": "14N", "quadrupole_coupling_size_MHz": 0.476, "highest_NQR_line_MHz": 0.399}, "S1": {"Vzz_1e21_V_per_m2": -7.35, "asymmetry": 0.25, "isotope": "33S", "quadrupole_coupling_size_MHz": 12.3, "highest_NQR_line_MHz": 6.23}, "S2": {"Vzz_1e21_V_per_m2": 2.14, "asymmetry": 0.24, "isotope": "33S", "quadrupole_coupling_size_MHz": 3.58, "highest_NQR_line_MHz": 1.81}, "S3": {"Vzz_1e21_V_per_m2": -0.52, "asymmetry": 0.9, "isotope": "33S", "quadrupole_coupling_size_MHz": 0.87, "highest_NQR_line_MHz": 0.49}}}, "structure": {"cell": {"a": 15.604, "b": 3.537, "c": 7.102, "beta": 102.8}, "sites": [["Zr", "4i", 0.1511, 0, 0.0789], ["Zr", "4i", 0.4992, 0, 0.2255], ["N", "2a", 0, 0, 0], ["S", "2c", 0, 0, 0.5], ["S", "4i", 0.3298, 0, 0.1734], ["S", "4i", 0.3358, 0, 0.6647]], "relaxed_in": "r²SCAN", "starting_structure": "a calculated one from the Alexandria database"}, "ground_state": {"method": "r²SCAN", "program": "dft", "energy_above_hull_meV_per_atom": 101, "magnetic_order": "none"}, "notes_on_the_results": {"notes": ["By Löwdin's projections, N's p orbital along the axis of Vzz holds 1.42 electrons, and the two across it 1.40 each on average. These counts move charge from anions to cations, so they compare only between sites with like neighbours, and to about 0.03 electron. In our tests an imbalance of under 0.2 electron followed the gradient poorly.", "At Zr1, Zr2, S1, S2 and S3, a coarser mesh of k-points may change the gradient by up to a quarter, or by 0.04 × 10²¹ V/m² where it is small.", "Where the asymmetry is near 1, Vzz's sign and axis say little."]}, "run_times": {"this_property": ["r²SCAN single point with electric field gradients, 2 runs (10 atoms): 11 s (972 k-points) and 23 s (2,304 k-points) on 16 vCPUs.", "r²SCAN single point (10 atoms, 576 k-points): 9 s on 16 vCPUs (AMD EPYC).", "Together these used 11 vCPU-minutes."]}}